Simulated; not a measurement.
{"formula": "Zr4InGaN2", "space_group": "P-6m2", "property": "optical response and colour of a metal", "method": {"name": "r²SCAN", "program": "dft", "known_error": "In our tests on 21 metals, its reflectance near 633 nm missed the measured one by 4 percentage points in the median, but by 19 to 28 in copper, TiN and AuAl₂, and in an earlier test by 38 in VN."}, "notes": ["The spectrum is that of independent particles, without local fields or spin–orbit coupling. The free electrons' damping isn't calculated, but taken as 0.1 eV. The transitions between bands are smeared by 0.1 eV, and their lifetimes, which would smooth peaks and dips, are left out.", "A reflectance is a flat surface's at normal incidence, and the colour is that of its mirror reflection in daylight. They and ε are means over polarisations. The film is free-standing and has that mean ε, and the sunlight is AM1.5G. The sphere is far smaller than the wavelength, and a value for a range is a mean over photon energy.", "The lowest plasmon is taken as the first energy at which ε₁ rises through zero with an ε₂ under 2, or under 5 if that zero is sharp. The strongest peak of energy loss can lie far higher. Over 8 eV ε₁ often grazes zero, so the plasmon can be many eV wide, and another zero could have counted. Its energy hasn't been tested against measurement."], "values": {"unscreened_plasma_energy_of_free_electrons_eV": 3.37, "least_unscreened_plasma_energy_over_polarisations_eV": 1.63, "polarisation_of_plasmon_and_onset": "across c", "lowest_plasmon_eV": 14.68, "interband_onset_eV": null, "reflectance_percent": {"450 nm": 56, "550 nm": 55, "633 nm": 52, "650 nm": 52}, "permittivity_at_633_nm": {"ε1": 5.2, "ε2": 23}, "interband_ε2": {"0.5 eV": 34, "0.75 eV": 29, "1 eV": 29, "1.25 eV": 29, "1.5 eV": 22, "2 eV": 23, "3 eV": 13, "5 eV": 7.8}, "colour_CIELAB": {"L*": 79, "a*": -1, "b*": -1, "C*": 2}, "sunlight_absorbed_by_an_opaque_piece_percent": 45, "daylight_through_a_10_nm_film_percent": 19, "width_of_hyperbolic_range_eV": 0.0, "absorption_of_a_small_sphere_in_water_um2_per_um3": {"400 to 700 nm": 14, "700 to 1350 nm": 5.1}, "mean_interband_ε2_from_800_to_2500_nm": 28}, "structure": {"cell": {"a": 3.28, "c": 14.408}, "sites": [["Zr", "2g", 0, 0, 0.3469], ["Zr", "2h", "1/3", "2/3", 0.1722], ["In", "1a", 0, 0, 0], ["Ga", "1d", "1/3", "2/3", 0.5], ["N", "2i", "2/3", "1/3", 0.2593]], "relaxed_in": "r²SCAN", "starting_structure": "a calculated one from the Open Quantum Materials Database"}, "ground_state": {"method": "r²SCAN", "program": "dft", "energy_above_hull_meV_per_atom": 36, "magnetic_order": "none"}, "notes_on_the_results": {"notes": ["The free electrons' plasma energy is 3.37 eV (4.0 across c and 1.6 along c). The plasmon is given for light polarised across c, where the crystal conducts best. That polarisation's ε₁ first rises through zero at 0.68 eV, but with an ε₂ of 29 that is too damped to count as a plasmon. The lowest zero that is sharp, or has little loss, is the plasmon at 14.68 eV.", "Up to 8 eV, the mean ε₂ of the transitions between bands has a local peak of 8.7 at 6.4 eV. For light polarised across c, the ε₂ of the transitions between bands is already over 1 at 0.3 eV, the lowest energy that is looked at, so no onset is given. A clear window, in which it stays under 1 just above the plasmon, is looked for only where the plasmon lies under 5 eV.", "At 633 nm, depending on the polarisation, it reflects 53% across c and 50% along c, a contrast of 3 points.", "The absorption of a small sphere of it in water has no strong, clear peak between 0.5 and 5 eV, but rises to 47 μm² per μm³ by 5 eV. The sphere's plasmon needs ε₁ near −3.5 and a small ε₂.", "From 2.22 eV to 3.11 eV, ε₁ is negative for one polarisation and positive for another, and that is the widest of several such stretches. But to count as hyperbolic it has to be larger in size than ε₂ in both, and no such range is 0.05 eV wide. Within that stretch it comes nearest at 2.44 eV, where ε is −4.2 + 22i across c and 3.3 + 18i along c."]}, "run_times": {"this_property": ["r²SCAN single point with independent-particle optics (8 atoms, 507 k-points, 105 bands, k·p interpolation between the k-points): 79 s on 4 vCPUs (AMD EPYC)."]}}